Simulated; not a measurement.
{"formula": "Li3SmHo2S6", "space_group": "C2/m", "property": "effective masses", "method": {"name": "r²SCAN without spin–orbit coupling or phonons, as the bare bands' conductivity masses, averaged over each edge's carriers at 300 K", "program": "Our DFT code and BoltzTraP2 26.3.1", "known_error": "We have no test with 4f electrons in the core, and in our tests against HSE06 with spin–orbit coupling, r²SCAN's mean masses were 8% off for the electrons of 12 semiconductors and 13% off for the holes of nine, which were mostly too light."}, "notes": ["A carrier's mass is the harmonic mean over directions.", "The distance to the next band is the least at one k-point, among the states within 0.1 eV of the edge.", "Real 4f levels, which are left out, can lie within the gap, and then take the place of a band edge.", "Coordinates of k are in the reciprocal axes of the conventional cell.", "The remaining notes are on the crystal's structure and ground state.", "Sm and Ho are calculated as trivalent, with their 4f electrons held in the core, so those moments and levels are left out. Their PAW files are pslibrary's, regenerated with an added f projector that was set by agreement with VASP.", "Sm's empty 4f level may really lie below the conduction band, and narrow the gap.", "The gap in r²SCAN is usually too narrow, unless a real 4f level lies inside it."], "values": {"electron_mass_mₑ": 0.47, "electron_masses_by_direction_mₑ": {"along b": 0.44, "along a": 0.44, "normal to the ab plane": 0.55}, "electron_density_of_states_mass_mₑ": 1.2, "effective_density_of_conduction_states_at_300_K_per_cm3": 3.2e+19, "conduction_bottom_at": "zone-boundary point k = (0, 1, 0)", "distance_to_the_next_conduction_band_eV": 0.61, "hole_mass_mₑ": 0.96, "hole_masses_by_direction_mₑ": {"normal to the ab plane": 0.45, "along a": 2.2, "along b": 2.2}, "hole_density_of_states_mass_mₑ": 2.7, "effective_density_of_valence_states_at_300_K_per_cm3": 1.1e+20, "valence_top_at": "near k = (0.12, 0.11, −0.04)", "distance_to_the_next_valence_band_eV": 0.08}, "structure": {"cell": {"a": 6.793, "b": 11.77, "c": 6.577, "beta": 110.09}, "sites": [["Li", "2a", 0, 0, 0], ["Li", "4g", 0, 0.3299, 0], ["Sm", "2d", 0, 0.5, 0.5], ["Ho", "4h", 0, 0.1664, 0.5], ["S", "4i", 0.243, 0, 0.7509], ["S", "8j", 0.2468, 0.1702, 0.2503]], "relaxed_in": "r²SCAN", "starting_structure": "a calculated one from the Alexandria database"}, "ground_state": {"method": "r²SCAN", "program": "our DFT code", "energy_above_hull_meV_per_atom": 2, "magnetic_order_without_4f_moments": "none"}, "notes_on_the_results": {"notes": ["The valence band comes within 0.02 eV of its top at a point near k = (0, 0.25, 0) too."]}, "run_times": {"this_property": ["Our DFT code, r²SCAN single point with band energies, 5 runs (12 atoms, 36 k-points): from 8 s (bands at 76 k-points) to 13 s (bands at 299 k-points) on 16 vCPUs (Intel Xeon), summing to 54 s.", "Our DFT code, r²SCAN single point with band energies (12 atoms, 36 k-points, bands at 1 k-point): 8 s on 4 vCPUs (Intel Xeon).", "BoltzTraP2, band interpolation and Boltzmann transport (12 atoms, 5 bands, 592 irreducible k-points): 7 s on 4 vCPUs (AMD EPYC).", "Together these used 15 vCPU-minutes."]}}